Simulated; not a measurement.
{"formula": "La2CoIr3Si4", "space_group": "P-4m2", "property": "orbital make-up of the electronic states", "method": {"name": "r²SCAN, with Löwdin's projections of the states", "program": "our DFT code", "known_error": "In our tests on 61 crystals, our DFT code and VASP agreed within 0.05 eV on a centre and 1 point on a share nine times in ten, but another choice of orbitals often changes a share by 10 to 60% of itself, and typically moves a centre by 0.1 eV, or by 0.3 for an early metal's d and 0.7 for a metal's p."}, "notes": ["Our DFT code projects the states on free atoms' orbitals, made orthogonal by Löwdin's method, and our own script averages over energy, so counts and shares are approximate.", "A shell's centre is the mean energy of the middle 80% of its filled states, over all its element's atoms, and its marks are the means around their 10% and 90% points. Its count includes its share of the bonds, so a formally empty shell has one too.", "Energies are from the Fermi level, and states are counted down to −12 eV, or −17 for La 5d and Si 3p. A shell may have gaps between its marks, so its centre is a mean and needn't be a level. Weight in a distant band can pull a mark far out, and the centre too.", "Densities of states are of both spins, and are converged to about 5%, except beside narrow peaks and in dips. Those at the Fermi level are averaged over about 0.1 eV, so beside a steep edge they take in its tail.", "The rest of the states lies in shells that aren't named, such as most elements' outer s, or in no orbital, as between the atoms. Most metals' empty p shells aren't projected on, so their neighbours' counts and shares take in part of that weight.", "The d shell of La is wide enough to take in part of the neighbours' states, so its weight in the filled states and at the Fermi level can be too high.", "The f shell of La is empty in the free atom, so its count is mixed in from other states, and its weight in the filled states and at the Fermi level depends much on the projection.", "These states are calculated without spin–orbit coupling, which would split Ir 5d.", "The remaining notes are on the crystal's structure and ground state.", "r²SCAN puts the magnetic metals Cr, Fe and Co too low in energy beside many of their compounds, so one that has been made can seem unstable, most of all where that element is among its competing phases.", "r²SCAN can give a metal moments that are too large, or that the real one lacks, and can choose the wrong order."], "structure": {"cell": {"a": 4.214, "c": 9.779}, "sites": [["La", "2g", 0, 0.5, 0.2497], ["Co", "1a", 0, 0, 0], ["Ir", "1b", 0.5, 0.5, 0], ["Ir", "2g", 0, 0.5, 0.6268], ["Si", "1c", 0.5, 0.5, 0.5], ["Si", "1d", 0, 0, 0.5], ["Si", "2g", 0, 0.5, 0.8801]], "relaxed_in": "r²SCAN", "starting_structure": "a calculated one from the Alexandria database"}, "values": {"filled_shells": {"La 5d": {"electrons_per_atom": 2.2, "centre_eV": -3.03, "lower_mark_eV": -8.2, "upper_mark_eV": -0.3}, "La 4f": {"electrons_per_atom": 0.2, "centre_eV": -2.09, "lower_mark_eV": -5.5, "upper_mark_eV": -0.2}, "Co 3d": {"electrons_per_atom": 7.9, "centre_eV": -1.8, "lower_mark_eV": -3.5, "upper_mark_eV": -0.7}, "Ir 5d": {"electrons_per_atom": 8.1, "centre_eV": -3.24, "lower_mark_eV": -5.6, "upper_mark_eV": -1.3}, "Si 3p": {"electrons_per_atom": 2.8, "centre_eV": -3.84, "lower_mark_eV": -7.3, "upper_mark_eV": -0.7}}, "states_at_the_fermi_level_per_eV_per_atom": 0.6, "mean_states_per_eV_per_atom_in_ranges_from_the_fermi_level": {"−1.5 to 0 eV": 0.69, "−0.3 to 0 eV": 0.68, "0 to 0.3 eV": 0.58, "0 to 1.5 eV": 0.46}, "shares_at_the_fermi_level_percent": {"Si 3p": 26, "Ir 5d": 24, "La 5d": 24, "Co 3d": 12, "La 4f": 3, "the rest": 11}, "states_at_the_fermi_level_per_eV_per_atom_of_its_element": {"La 5d": 0.71, "La 4f": 0.092, "Co 3d": 0.74, "Ir 5d": 0.48, "Si 3p": 0.4}}, "ground_state": {"method": "r²SCAN", "program": "our DFT code", "energy_above_hull_meV_per_atom": 49, "magnetic_order": "antiferromagnetic"}, "notes_on_the_results": {"notes": ["Within 1.5 eV of the Fermi level the density of states, per eV and atom and averaged over about 0.1 eV, is highest (0.97) at −1.10 eV. Within 1.5 eV of the Fermi level it is lowest (0.28) at +1.10 eV.", "The remaining notes are on the crystal's structure and ground state.", "Another structure of this formula, one built by analogy with a form of Nd₂Fe₃CoSi₄, in space group P-4m2 too but with its atoms arranged differently, lies 49 meV per atom below the crystal."]}, "run_times": {"this_property": ["Our DFT code, r²SCAN single point with density of states (20 atoms, 144 k-points, 847-point k-mesh for the density of states, spin-polarised): 1.9 min on 16 vCPUs (AMD EPYC)."]}}